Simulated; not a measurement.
{"formula": "Pt3Pb2Se2", "space_group": "Cmcm", "property": "surface energy and work function", "of": {"face": "(0 1 0)", "termination": "PtSe2, with Pb at 0.53 Å beneath it as cut"}, "method": {"name": "r²SCAN on a slab", "program": "dft", "known_error": "In our r²SCAN tests, work functions were 0.2 eV too low on average and up to 0.7 (37 faces of 16 crystals), and five elements' mean surface energies within 21% of measurement; compounds' are untested."}, "notes": ["The surface stress is rough: in our test on one face of a metal, it went from 0.8 to 1.9 N/m with the mesh and the thickness.", "The cut breaks 3.9 Pt–Pb (2.77 Å) bonds per nm², for the two new faces together.", "The slab is bare and stoichiometric. A learned potential (PET-OMat) chose its cut and starting positions, from which r²SCAN relaxed it. A reconstruction may have been missed, and no other thickness was tried.", "The values leave out spin–orbit coupling."], "caution": "Some of these results are doubtful; see the notes after them.", "structure": {"cell": {"a": 9.115, "b": 12.601, "c": 5.624}, "sites": [["Pt", "4c", 0, 0.1624, 0.25], ["Pt", "8e", 0.2753, 0, 0], ["Pb", "4c", 0, 0.3825, 0.25], ["Pb", "4c", 0, 0.8924, 0.25], ["Se", "8g", 0.2332, 0.6586, 0.25]], "relaxed_in": "r²SCAN", "starting_structure": "a calculated one from the Open Quantum Materials Database", "slab": {"atoms": 28, "thickness_A": 12.6, "surface_cell": {"a": 5.62, "b": 9.12, "gamma": 90.0}}}, "values": {"surface_energy_J_per_m2": 0.28, "work_function_eV": 4.45, "tensile_surface_stress_averaged_over_directions_N_per_m": 0.0, "outer_atoms_move_out_from_slab_middle_A": {"Se": 0.03, "Pt": -0.45}}, "ground_state": {"method": "r²SCAN", "program": "dft", "energy_above_hull_meV_per_atom": 0, "magnetic_order": "none"}, "notes_on_the_results": {"notes": ["The atoms of so soft a crystal can stay where the learned potential left them, with forces under the limit, so the outer atoms' moves are unsure."]}, "run_times": {"this_property": ["The learned potential PET-OMat, first guess at the structure, which DFT may not use (14 atoms): 10 s on 4 vCPUs (Intel Xeon).", "The learned potential PET-OMat, screening and relaxations of candidate slabs, 3 runs (at most 112 atoms): from 44 s (1 face) to 5.6 min (14 faces) on 16 vCPUs, summing to 7.4 min.", "r²SCAN relaxation in a fixed cell, 3 runs (cell with vacuum): from 49 s (28 atoms, 28 k-points, 6 steps) to 2.5 min (42 atoms, 21 k-points, 7 steps) on 16 vCPUs (Intel Xeon), summing to 4.8 min.", "r²SCAN single point, 6 runs: from 47 s (14 atoms, 630 k-points) to 2.7 min (42 atoms, 40 k-points, cell with vacuum) on 16 vCPUs (Intel Xeon), summing to 7.6 min.", "Together these used 5.3 vCPU-hours.", "These runs were for 3 cuts of its faces together."]}}